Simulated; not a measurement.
{"formula": "Nb6Sn5", "space_group": "Immm", "property": "surface energy and work function", "of": {"face": "(0 1 1)", "terminations": ["Nb, with Sn at 0.16 Å beneath it as cut", "2 Sn, with 2 Nb at 0.44 Å beneath it as cut"]}, "method": {"name": "r²SCAN on a slab", "program": "dft", "known_error": "In our r²SCAN tests, work functions were 0.2 eV too low on average and up to 0.7 (37 faces of 16 crystals), and five elements' mean surface energies within 21% of measurement; compounds' are untested."}, "notes": ["The surface stress is rough: in our test on one face of a metal, it went from 0.8 to 1.9 N/m with the mesh and the thickness.", "The slab's two sides differ, so its energy and stress are their means, and any pair of numbers is in the order of the terminations.", "The slab is bare and stoichiometric. A learned potential (PET-OMat) chose its cut and starting positions, from which r²SCAN relaxed it, with its middle held. A reconstruction may have been missed, and no other thickness was tried.", "The values leave out spin–orbit coupling."], "values": {"mean_surface_energy_J_per_m2": 1.57, "work_function_eV": [4.17, 4.62], "mean_tensile_surface_stress_averaged_over_directions_N_per_m": 2.3, "outer_atoms_move_out_from_slab_middle_A": [{"Nb": -0.27}, {"Sn": 0.11}]}, "structure": {"cell": {"a": 5.66, "b": 9.264, "c": 16.883}, "sites": [["Nb", "4e", 0.2404, 0, 0], ["Nb", "4i", 0, 0, 0.3456], ["Nb", "8k", 0.25, 0.25, 0.25], ["Nb", "8l", 0, 0.2709, 0.0841], ["Sn", "4f", 0.2556, 0.5, 0], ["Sn", "4i", 0, 0, 0.1675], ["Sn", "4j", 0.5, 0, 0.2949], ["Sn", "8l", 0, 0.307, 0.396]], "relaxed_in": "r²SCAN", "starting_structure": "a calculated one from the Materials Project", "slab": {"atoms": 44, "thickness_A": 16.2, "surface_cell": {"a": 5.66, "b": 10.04, "gamma": 73.6}}}, "ground_state": {"method": "r²SCAN", "program": "dft", "energy_above_hull_meV_per_atom": 0, "magnetic_order": "none"}, "notes_on_the_results": {"notes": ["The cut breaks 22.0 Nb–Sn (2.82 to 3.05 Å), 14.7 Sn–Sn (3.51 to 3.62 Å) and 9.2 Nb–Nb (2.84 to 3.19 Å) bonds per nm², for the two new faces together."]}, "run_times": {"this_property": ["The learned potential PET-OMat, first guess at the structure, which DFT may not use (22 atoms): 8 s on 4 vCPUs (AMD EPYC).", "The learned potential PET-OMat, screening and relaxations of candidate slabs, 3 runs (at most 112 atoms): from 87 s (1 face) to 4.6 min (13 faces) on 16 vCPUs (AMD EPYC), summing to 8.2 min.", "r²SCAN relaxation in a fixed cell, 3 runs (cell with vacuum): from 67 s (44 atoms, 28 k-points, 6 steps) to 4.9 min (66 atoms, 21 k-points, 6 steps) on 16 vCPUs (AMD EPYC), summing to 9.0 min.", "r²SCAN single point, 6 runs: from 74 s (44 atoms, 60 k-points, cell with vacuum) to 3.7 min (66 atoms, 40 k-points, cell with vacuum) on 16 vCPUs (AMD EPYC), summing to 12 min.", "Together these used 7.9 vCPU-hours.", "These runs were for 3 cuts of its faces together."]}}